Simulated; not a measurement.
{"formula": "Y2Cu2O2TeSe", "space_group": "P4mm", "property": "large polarons", "method": {"name": "r²SCAN, by Fröhlich's model and Feynman's solution of it, from the band masses, the Born charges and the vibrations at Γ", "program": "dft", "known_error": "In our tests on six simple semiconductors and halides, the electrons' coupling lay within 20% of the value that follows from measurements in five (listed by Devreese, arXiv:cond-mat/0004497) and was half of it in CuCl (whose measured phonon we took from memory), and holes, edges of d or f bands and compounds of Pb, Bi or Po weren't tested."}, "notes": ["Spin–orbit coupling is left out. Where an edge is made of the levels of Te or Se, other than s levels, it can change that carrier's mass severalfold, and the other values change with the mass.", "Masses are in electron masses, at the polar phonons' energy from each band edge, and α is the Fröhlich coupling. The model leaves out short-range forces, which can trap a carrier whatever its α.", "The remaining notes are on the crystal's structure and ground state.", "r²SCAN puts Cu's and Ag's filled d levels too high, so such a compound's gap is typically 0.6 to 1.1 eV too narrow, and can close.", "With spin–orbit coupling a gap in r²SCAN is usually too narrow, so it needn't be nearer the real one than the gap without."], "values": {"electron_frohlich_coupling": 0.993, "electron_polaron_binding_meV": 35, "electron_polaron_mass_m_e": 0.41, "hole_frohlich_coupling": 1.64, "hole_polaron_binding_meV": 58, "hole_polaron_mass_m_e": 0.81, "mean_longitudinal_polar_phonon_meV": 34}, "structure": {"cell": {"a": 3.929, "c": 9.057}, "sites": [["Y", "1a", 0, 0, 0], ["Y", "1b", 0.5, 0.5, 0.241], ["Cu", "2c", 0.5, 0, 0.6492], ["O", "2c", 0.5, 0, 0.1207], ["Te", "1a", 0, 0, 0.4505], ["Se", "1b", 0.5, 0.5, 0.8176]], "relaxed_in": "r²SCAN", "starting_structure": "a calculated one from the Open Quantum Materials Database"}, "ground_state": {"method": "r²SCAN", "program": "dft", "energy_above_hull_meV_per_atom": 67, "magnetic_order": "none"}, "notes_on_the_results": {"notes": ["ε∞ is 7.51 and ε₀ is 18.8, and 1/ε∞ − 1/ε₀, as a mean over directions, is 0.0799. The longitudinal polar modes that screen most lie between 15 and 67 meV. One mean stands for them only roughly.", "Electrons, at Γ: the conductivity mass is 0.34, and α uses ⟨√m⟩² = 0.35. Summed over the polar modes, α is 0.99, and with a mean phonon of 34 meV the length √(ħ/2mω) is 17.8 Å. The polaron is bound by 34.7 meV, and its mass is 0.41.", "Holes, at Γ: the conductivity mass is 0.56, and α uses ⟨√m⟩² = 0.94, over 2 bands. Summed over the polar modes, α is 1.64, and with a mean phonon of 35 meV the length √(ħ/2mω) is 10.8 Å. The polaron is bound by 57.8 meV, and its mass is 0.81. With the band's anisotropy, the coupling is taken to add to the polaron's mass as α = 1.98 would in a round band. The bands' mixing, which is left out, would make the polaron heavier. By direction and band, the masses run from about 0.20 to 10 or more, so one mass stands for them only roughly. Another valley at R, 0.11 eV further from the gap, is left out."]}, "run_times": {"this_property": ["r²SCAN DFPT Γ-point phonons, permittivity and Born charges with their ground state (8 atoms, 100 k-points, further k-points of its own for the field's response): 30 s on 16 vCPUs (AMD EPYC).", "r²SCAN single point with band energies, 4 runs (8 atoms, 64 k-points): from 5 s (bands at 4 k-points) to 14 s (bands at 49 k-points) on 4 vCPUs (AMD EPYC), summing to 35 s.", "Together these used 10 vCPU-minutes."]}}